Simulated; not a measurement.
{"formula": "Au4Zn2In", "space_group": "R-3m", "property": "Mössbauer parameters", "of": {"nucleus": "197Au"}, "method": {"name": "r²SCAN", "program": "dft", "known_error": "Those of linear gold(I) were 11 to 38% too small, and those of square-planar gold(III) up to 1.9 mm/s off, most of all where the measured one is near zero."}, "notes": ["Spin–orbit coupling is left out, which can move the gradients at and beside Au and In. In our tests it moved some heavy elements' by next to nothing, and Bi's in Bi₂Se₃ by over half.", "The line was fitted to shifts from −1.47 to +2.45 mm/s, so one outside that range may be further off."], "values": {"sites": {"Au1": {"isomer_shift_mm_per_s": null, "quadrupole_splitting_mm_per_s": null}, "Au2": {"isomer_shift_mm_per_s": null, "quadrupole_splitting_mm_per_s": 1.07, "Vzz_1e21_V_per_m2": 10.1, "asymmetry": 0, "Vzz_axis": "along c"}}}, "structure": {"cell": {"a": 4.404, "c": 22.806}, "sites": [["Au", "6c", 0, 0, 0.1295], ["Au", "6c", 0, 0, 0.3929], ["Zn", "6c", 0, 0, 0.2424], ["In", "3a", 0, 0, 0]], "relaxed_in": "r²SCAN", "starting_structure": "a calculated one from the Alexandria database"}, "ground_state": {"method": "r²SCAN", "program": "dft", "energy_above_hull_meV_per_atom": 77, "magnetic_order": "none"}, "notes_on_the_results": {"notes": ["The parameters are for atoms at rest. Velocities are for the γ ray of 77.3 keV. The splitting has the sign of eQVzz, for the ground level's tabulated quadrupole moment Q of +547 mb (Stone, IAEA, INDC(NDS)-0833, 2021). A site's number counts its element's sites in the structure's order.", "At Au1 the isomer shift comes out as +1.24 mm/s.", "At Au1 the calculation gives a quadrupole splitting of +0.01 mm/s, from Vzz = +0.135 along c (towards a neighbouring Zn) and η = 0 (a coarser mesh of k-points changes it by 0.02 mm/s), with Vzz in 10²¹ V/m². The mesh changes the quadrupole splitting by more than its size, so it isn't given as a value.", "At Au2 the isomer shift comes out as +3.37 mm/s.", "By Löwdin's projections in the DFT code, Au1's d orbitals hold 9.77 electrons, and dxy + dx²−y² − (dxz + dyz)/2 − dz² is +0.04, with z along the axis of Vzz; Au2's d orbitals hold 9.74 electrons, and dxy + dx²−y² − (dxz + dyz)/2 − dz² is −0.05, with z along the axis of Vzz. These counts move charge from anions to cations, so they compare only between sites with like neighbours, and to about 0.03 electron. A positive imbalance makes Vzz more positive, but uneven p orbitals, which aren't counted, often outweigh it.", "The isomer shift is against a source in Pt, from the density at the nucleus by a straight line that is fitted to the measured shifts of 12 sites. It misses those by nearly a fifth of their range, so the shift isn't given as a value."]}, "run_times": {"this_property": ["r²SCAN single point with electric field gradients (7 atoms, 4,000 k-points): 49 s on 4 vCPUs (Intel Xeon).", "r²SCAN single point with electric field gradients on a coarser k-mesh as a check (7 atoms, 1,728 k-points): 48 s on 4 vCPUs (Intel Xeon).", "r²SCAN single point (7 atoms, 864 k-points): 12 s on 4 vCPUs (AMD EPYC).", "Together these used 7.3 vCPU-minutes."]}}